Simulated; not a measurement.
{"formula": "Rb4NpPu3O12", "space_group": "I4/mmm", "property": "electric field gradients and quadrupole couplings", "method": {"name": "r²SCAN+U (U = 1 eV on Np and 1 eV on Pu)", "program": "dft", "known_error": "In our tests on 74 crystals, none a known magnet or with a U, 83 quadrupole couplings lay typically 10% from the measured ones, but small ones can be far off, and in four salts with nearly degenerate d orbitals Fe's Mössbauer splittings were mostly 1.6 to 3 times too large."}, "notes": ["The gradients are for atoms at rest. Vzz is the tensor's principal value of largest size. A coupling is the size of eQVzz/h, for the isotope's tabulated quadrupole moment Q (Stone, IAEA, INDC(NDS)-0833, 2021). A site's number counts its element's sites in the structure's order.", "Spin–orbit coupling is left out, which can move the gradients at and beside Np and Pu. In our tests it moved some heavy elements' by next to nothing, and Bi's in Bi₂Se₃ by over half.", "The remaining notes are on the crystal's structure and ground state.", "The ground state's moments on neptunium and plutonium are the spins alone, without the orbital moments that spin–orbit coupling brings. The real moments on neptunium and plutonium, and their order, may be quite different, or they may vanish.", "With spin–orbit coupling a gap in r²SCAN+U is usually too narrow, so it needn't be nearer the real one than the gap without.", "r²SCAN+U can choose the wrong magnetic order, or give one to a crystal that really has none.", "With a U, an order of the f orbitals can distort a crystal far more than it really does."], "caution": "The crystal's structure or ground state is in some doubt; see the notes after the results.", "structure": {"cell": {"a": 8.624, "c": 8.617}, "sites": [["Rb", "8f", 0.25, 0.25, 0.25], ["Np", "2a", 0, 0, 0], ["Pu", "2b", 0, 0, 0.5], ["Pu", "4c", 0, 0.5, 0], ["O", "4d", 0, 0.5, 0.25], ["O", "4e", 0, 0, 0.2406], ["O", "8i", 0.2408, 0, 0], ["O", "8j", 0.2412, 0.5, 0]], "relaxed_in": "r²SCAN+U (U = 1 eV on Np and 1 eV on Pu)", "starting_structure": "a calculated one from the Alexandria database"}, "values": {"sites": {"Rb": {"Vzz_1e21_V_per_m2": 1.01, "asymmetry": 0.71, "isotope": "87Rb", "quadrupole_coupling_size_MHz": 3.25, "highest_NQR_line_MHz": 1.76}, "Np": {"Vzz_1e21_V_per_m2": null}, "Pu1": {"Vzz_1e21_V_per_m2": null}, "Pu2": {"Vzz_1e21_V_per_m2": null}, "O1": {"Vzz_1e21_V_per_m2": 5.13, "asymmetry": 0.02, "isotope": "17O", "quadrupole_coupling_size_MHz": 3.18, "highest_NQR_line_MHz": 0.953}, "O2": {"Vzz_1e21_V_per_m2": 3.79, "asymmetry": 0.04, "isotope": "17O", "quadrupole_coupling_size_MHz": 2.35, "highest_NQR_line_MHz": 0.704}, "O3": {"Vzz_1e21_V_per_m2": 4.75, "asymmetry": 0.04, "isotope": "17O", "quadrupole_coupling_size_MHz": 2.94, "highest_NQR_line_MHz": 0.882}, "O4": {"Vzz_1e21_V_per_m2": 4.1, "asymmetry": 0.21, "isotope": "17O", "quadrupole_coupling_size_MHz": 2.53, "highest_NQR_line_MHz": 0.754}}}, "ground_state": {"method": "r²SCAN+U", "program": "dft", "energy_above_hull_meV_per_atom": 52, "magnetic_order": "antiferromagnetic"}, "notes_on_the_results": {"notes": ["In 10²¹ V/m², Vzz comes out as −3.73 (asymmetry 0.08) at Np, −13.9 (asymmetry 0.08) at Pu1 and +9.31 (asymmetry 0.59) at Pu2. That isn't given as a value, since the f shell may be partly filled, and this calculation can't be relied on for which of its orbitals are filled.", "The gradients are those of the magnetic state, whose order, uneven filling of the orbitals or slight distortion can give a site a gradient or an asymmetry that the structure's symmetry forbids. Where it makes a site's atoms differ, the largest is given. Vzz runs from +0.92 to +1.01 at Rb. An NQR line leaves out the hyperfine field of that order, which would split it.", "The remaining notes are on the crystal's structure and ground state.", "The crystal's relaxation began in space group Im-3m with 20 atoms in the primitive cell, and didn't keep that symmetry.", "In rougher runs, whose k-points may differ, another magnetic order lies only 0.7 meV per Np or Pu atom above the one that is given, and has a gap in r²SCAN+U that is about 0.4 eV narrower.", "The electrons with a U may settle in several states, and this is the lowest that a search found in this cell.", "The ground state's band edges weren't searched for again with spin–orbit coupling, so its gap with that may be too wide."]}, "run_times": {"this_property": ["r²SCAN+U single point with electric field gradients (40 atoms, 54 k-points, spin-polarised): 2.6 min on 16 vCPUs (Intel Xeon)."]}}